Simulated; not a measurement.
{"formula": "Rb2CuICl3", "space_group": "Aea2", "property": "electric field gradients and quadrupole couplings", "method": {"name": "r²SCAN+U+rVV10 (U = 3 eV on Cu)", "program": "dft", "known_error": "In our tests on 74 crystals, none a known magnet or with a U, 83 quadrupole couplings lay typically 10% from the measured ones, but small ones can be far off, and in four salts with nearly degenerate d orbitals Fe's Mössbauer splittings were mostly 1.6 to 3 times too large."}, "notes": ["The gradients are for atoms at rest. Vzz is the tensor's principal value of largest size. A coupling is the size of eQVzz/h, for the isotope's tabulated quadrupole moment Q (Stone, IAEA, INDC(NDS)-0833, 2021). A site's number counts its element's sites in the structure's order.", "Spin–orbit coupling is left out, which can move the gradients at and beside I. In our tests it moved some heavy elements' by next to nothing, and Bi's in Bi₂Se₃ by over half.", "The gradients are those of the magnetic state, whose order, uneven filling of the orbitals or slight distortion can give a site a gradient or an asymmetry that the structure's symmetry forbids. Where it makes a site's atoms differ, the largest is given. An NQR line leaves out the hyperfine field of that order, which would split it.", "The remaining notes are on the crystal's structure and ground state.", "In our tests on five chlorides and bromides, the gap in r²SCAN with a U was up to 1.5 eV too narrow.", "r²SCAN+U+rVV10 can choose the wrong magnetic order, or give one to a crystal that really has none."], "caution": "The crystal's structure or ground state is in some doubt; see the notes after the results.", "values": {"sites": {"Rb1": {"Vzz_1e21_V_per_m2": 0.3, "asymmetry": 0.09, "isotope": "87Rb", "quadrupole_coupling_size_MHz": 0.972, "highest_NQR_line_MHz": 0.487}, "Rb2": {"Vzz_1e21_V_per_m2": 1.45, "asymmetry": 0.0, "isotope": "87Rb", "quadrupole_coupling_size_MHz": 4.67, "highest_NQR_line_MHz": 2.33}, "Cu": {"Vzz_1e21_V_per_m2": -10.4, "asymmetry": 0.03, "Vzz_axis": "at 90° to its shortest bond (to Cl)", "isotope": "63Cu", "quadrupole_coupling_size_MHz": 55.2, "highest_NQR_line_MHz": 27.6}, "I": {"Vzz_1e21_V_per_m2": 38.7, "asymmetry": 0.14, "isotope": "127I", "quadrupole_coupling_size_MHz": 644, "highest_NQR_line_MHz": 192}, "Cl1": {"Vzz_1e21_V_per_m2": 12.4, "asymmetry": 0.18, "isotope": "35Cl", "quadrupole_coupling_size_MHz": 24.4, "highest_NQR_line_MHz": 12.3}, "Cl2": {"Vzz_1e21_V_per_m2": 14.5, "asymmetry": 0.23, "isotope": "35Cl", "quadrupole_coupling_size_MHz": 28.7, "highest_NQR_line_MHz": 14.5}}}, "structure": {"cell": {"a": 7.225, "b": 7.225, "c": 16.438}, "sites": [["Rb", "4a", 0, 0, 0], ["Rb", "4a", 0, 0, 0.2617], ["Cu", "4a", 0, 0, 0.6195], ["I", "4a", 0, 0, 0.7869], ["Cl", "4a", 0, 0, 0.477], ["Cl", "8b", 0.2213, 0.2213, 0.6249]], "relaxed_in": "r²SCAN+U+rVV10 (U = 3 eV on Cu)", "starting_structure": "a calculated one, made by putting other elements into a structure from the Materials Project or the Crystallography Open Database and relaxing it with the learned potential PET-OMat"}, "ground_state": {"method": "r²SCAN+U+rVV10", "program": "dft", "energy_above_hull_meV_per_atom": 24, "magnetic_order": "antiferromagnetic"}, "notes_on_the_results": {"notes": ["Among the atoms of Cu, Vzz lies along 2 different directions.", "By Löwdin's projections, Cu's d orbitals hold 9.49 electrons, and dxy + dx²−y² − (dxz + dyz)/2 − dz² is −0.45, with z along the axis of Vzz. These counts move charge from anions to cations, so they compare only between sites with like neighbours, and to about 0.03 electron. A positive imbalance makes Vzz more positive, but uneven p orbitals, which aren't counted, often outweigh it.", "The remaining notes are on the crystal's structure and ground state.", "The electrons with a U may settle in several states, and this is the lowest that a search found in this cell."]}, "run_times": {"this_property": ["r²SCAN+U+rVV10 single point with electric field gradients (28 atoms, 48 k-points, spin-polarised): 1.8 min on 16 vCPUs (Intel Xeon).", "r²SCAN+U+rVV10 single point (28 atoms, 48 k-points, spin-polarised): 3.5 min on 16 vCPUs (Intel Xeon).", "Together these used 85 vCPU-minutes."]}}